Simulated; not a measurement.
{"material": "HfO2 with S on 6.25% of the anion sites, stress-free", "series": ["Fluorite oxides with 4 S on anion sites, in a cell of 32 formula units, stress-free: the host changes", "HfO2 with n S on anion sites, in a cell of 32 formula units, stress-free: the number n changes"], "method": "Plane-wave PAW DFT in our DFT code, with static nuclei, in a neutral periodic cell of 32 formula units, Hf32O60S4. Structures were searched with the learned potential PET-MAD, which also proposed the steps, and relaxed on r²SCAN+rVV10's forces at the k-point (¼, ¼, ¼). Values in r²SCAN, PBEsol and LDA are each relaxed again in that functional, on its own lattice, and HSE06's are single points on the r²SCAN+rVV10 structures. Energies, gaps and charges are taken on four k-points that include Γ, after a search for lower electronic states, which also tries spin in the main method, and in the others if the gap is narrow. A gap is between the last filled and the first empty level there, a defect's included. The smooth cutoff is centred at 570 eV, or 510 eV in HSE06. The cell's edges are free and its angles held, but for the monoclinic phase's own. The polar phase's long axis is a, its polar and spacer layers alternate along b, and its polar axis is c. Space groups are those of the pure oxides. Each phase was tested for a plateau by relaxing its atoms further, towards 0.001 eV/Å, and then its cell if they moved, and any fall of over 0.5 meV per formula unit was kept. Coordinations are Hoppe's effective ones, with their weighted bond lengths. PET-MAD tried each compensating vacancy or guest anion on each site in turn, separately in each stress-free phase. The search for the tetragonal phase leans against forms in which Hf and Zr lose their eighth bond, and of two searches for a sevenfold phase, one that keeps it whole is preferred to one that half collapses. Two cells' levels are lined up by the mean electrostatic potential at their O atoms. There is no vibrational, surface or interface energy.", "known_errors": ["The checks against measurements give mean differences, for r²SCAN+rVV10 unless another method is named. Our marks were set beforehand. A value's is in brackets, and changes between compositions or stresses have to be within 50% of their size, with 80% going the right way.", "The polar phase's lattice constants, against measured ones of HfO2 with Ce, Y or Zr and of ZrO2: 0.6% off on 16 values (mark 1%). This met our marks.", "The HSE06 gap, against a film of Hf0.5Zr0.5O2: 6% too high on 1 value (mark 10%). This met our marks.", "The tetragonal phase's energy over the monoclinic's at 0 K, against the heats of that change in hot HfO2 and ZrO2: 28% too high on 2 values (mark 30%); the change is 98% off. This missed our marks.", "Whether the dopants with which one lab found a high remanent polarisation (Y, La, Sr, Ba, Nd, Sm and Er) favour polar over monoclinic HfO2, at 6.25%, more than those with a low one (Al, Ga, In, Mg, Co and Ni): 42 of 42 pairs go the right way. This met our marks. The order within either group wasn't tested.", "Which way HfO2's phases move with more Y, Sr, Ba, Mg or Ce, against experiment: 5 of 6 go the right way. This met our marks. The wrong one is Mg's.", "Other dopants weren't checked, nor the effects of vacancies or strain.", "VASP's r²SCAN+rVV10 differs by 6% on 23 energies (of 36 meV per formula unit on average).", "In undoped crystals, on 33 energies (of 47 meV per formula unit on average), the differences from the RPA are 6% for r²SCAN+rVV10, 33% for r²SCAN, 13% for PBEsol, 35% for LDA and 50% for HSE06.", "A doped cell's stress-free phases are searched twice, the second time harder. So a lower form may remain.", "Another quasi-random arrangement of the dopants changed 84 energies between phases by 24% on average, and 28 meV per formula unit at most."], "doubts": ["Some of these results are doubtful; see the notes after them."], "energy_over_the_polar_phase_meV_per_formula_unit": {"monoclinic (P2₁/c)": {"r²SCAN+rVV10": -65.6, "r²SCAN": -76.9, "PBEsol": -75.0, "LDA": -68.6, "HSE06": -83.4, "methods_agree_on_the_sign": "yes"}, "antipolar orthorhombic (Pbca)": {"r²SCAN+rVV10": -32.1, "r²SCAN": -31.0, "PBEsol": -31.4, "LDA": -32.4, "HSE06": -29.5, "methods_agree_on_the_sign": "yes"}, "tetragonal (P4₂/nmc)": {"r²SCAN+rVV10": 56.3, "r²SCAN": 44.6, "PBEsol": 49.7, "LDA": 56.2, "HSE06": 39.9, "methods_agree_on_the_sign": "yes"}, "non-polar orthorhombic (Pbcn)": {"r²SCAN+rVV10": 10.1, "r²SCAN": -34.5, "PBEsol": 14.2, "LDA": 65.6, "HSE06": -53.6, "methods_agree_on_the_sign": "no"}}, "lowest_of_these": {"r²SCAN+rVV10": "monoclinic", "r²SCAN": "monoclinic", "PBEsol": "monoclinic", "LDA": "monoclinic", "HSE06": "monoclinic"}, "changes": {"from": "HfO2, stress-free", "the monoclinic (P2₁/c) phase's energy over the polar phase's, in meV per formula unit": {"r²SCAN+rVV10": -21.4, "r²SCAN": -15.2, "PBEsol": -14.2, "LDA": -19.0, "HSE06": -14.1, "methods_agree_on_the_sign": "yes"}, "the antipolar orthorhombic (Pbca) phase's energy over the polar phase's, in meV per formula unit": {"r²SCAN+rVV10": -12.3, "r²SCAN": -15.0, "PBEsol": -14.7, "LDA": -13.8, "HSE06": -16.1, "methods_agree_on_the_sign": "yes"}, "the tetragonal (P4₂/nmc) phase's energy over the polar phase's, in meV per formula unit": {"r²SCAN+rVV10": -25.0, "r²SCAN": -38.1, "PBEsol": -25.6, "LDA": -12.1, "HSE06": -37.3, "methods_agree_on_the_sign": "yes"}, "the non-polar orthorhombic (Pbcn) phase's energy over the polar phase's, in meV per formula unit": {"r²SCAN+rVV10": -55.8, "r²SCAN": -54.9, "PBEsol": -48.4, "LDA": -57.4, "HSE06": -49.5, "methods_agree_on_the_sign": "yes"}, "the polar phase's gap, in eV": {"r²SCAN+rVV10": -1.79, "r²SCAN": -1.79, "PBEsol": -1.68, "LDA": -1.77, "HSE06": -2.11, "methods_agree_on_the_sign": "yes"}, "the polar phase's last filled and first empty levels, in eV": {"HSE06": [1.81, -0.3]}}, "phases": {"polar orthorhombic (Pca2₁)": {"search": "PET-MAD relaxed 347 starts, of which 240 kept this phase, and r²SCAN+rVV10 refined 18.", "r²SCAN+rVV10": {"a_b_c_A": [5.286, 5.101, 5.064], "volume_per_cation_site_A3": 34.14, "by_element": {"Hf": {"coordination": 6.5, "bond_A": 2.146, "bader_charge_e": 2.7}, "O": {"coordination": 3.4, "bond_A": 2.139, "bader_charge_e": -1.36}, "S": {"coordination": 3.5, "bond_A": 2.512, "bader_charge_e": -1.16}}, "mean_anion_shifts_from_fluorite_A": {"tetragonal_along_a": 0.375, "polar_along_c": 0.352, "antipolar_along_c": 0.361}, "rms_shift_from_the_pure_phase_A": 0.2}, "r²SCAN": {"a_b_c_A": [5.3, 5.115, 5.083]}, "PBEsol": {"a_b_c_A": [5.28, 5.101, 5.059]}, "LDA": {"a_b_c_A": [5.236, 5.059, 5.011]}, "gap_eV": {"r²SCAN+rVV10": 3.19, "r²SCAN": 3.19, "PBEsol": 2.7, "LDA": 2.6, "HSE06": 4.03}, "lowest_sites_found": [{"what": "S", "bonded_sites": ["Hf", "Hf", "Hf"]}, {"what": "S", "bonded_sites": ["Hf", "Hf", "Hf"]}, {"what": "S", "bonded_sites": ["Hf", "Hf", "Hf"]}, {"what": "S", "bonded_sites": ["Hf", "Hf", "Hf"]}]}, "monoclinic (P2₁/c)": {"search": "PET-MAD relaxed 267 starts, of which 253 kept this phase, and r²SCAN+rVV10 refined 12.", "r²SCAN+rVV10": {"a_b_c_A": [5.196, 5.147, 5.274], "angles_deg": [90.0, 90.0, 98.6], "volume_per_cation_site_A3": 34.87, "by_element": {"Hf": {"coordination": 6.5, "bond_A": 2.143, "bader_charge_e": 2.69}, "O": {"coordination": 3.4, "bond_A": 2.137, "bader_charge_e": -1.36}, "S": {"coordination": 3.7, "bond_A": 2.558, "bader_charge_e": -1.17}}}, "r²SCAN": {"a_b_c_A": [5.228, 5.172, 5.277], "angles_deg": [90.0, 90.0, 98.9]}, "PBEsol": {"a_b_c_A": [5.205, 5.149, 5.268], "angles_deg": [90.0, 90.0, 98.9]}, "LDA": {"a_b_c_A": [5.151, 5.099, 5.232], "angles_deg": [90.0, 90.0, 98.8]}, "gap_eV": {"r²SCAN+rVV10": 2.99, "r²SCAN": 3.01, "PBEsol": 2.49, "LDA": 2.37, "HSE06": 3.8}, "last_filled_and_first_empty_levels'_shifts_from_the_polar_phase_eV": {"HSE06": [0.16, -0.07]}, "lowest_sites_found": [{"what": "S", "bonded_sites": ["Hf", "Hf", "Hf"]}, {"what": "S", "bonded_sites": ["Hf", "Hf", "Hf"]}, {"what": "S", "bonded_sites": ["Hf", "Hf", "Hf"]}, {"what": "S", "bonded_sites": ["Hf", "Hf", "Hf"]}]}, "antipolar orthorhombic (Pbca)": {"search": "PET-MAD relaxed 251 starts, of which 251 kept this phase, and r²SCAN+rVV10 refined 13.", "r²SCAN+rVV10": {"a_b_c_A": [5.299, 5.04, 5.101], "volume_per_cation_site_A3": 34.07, "by_element": {"Hf": {"coordination": 6.6, "bond_A": 2.147, "bader_charge_e": 2.7}, "O": {"coordination": 3.4, "bond_A": 2.139, "bader_charge_e": -1.36}, "S": {"coordination": 3.9, "bond_A": 2.528, "bader_charge_e": -1.16}}}, "r²SCAN": {"a_b_c_A": [5.309, 5.056, 5.119]}, "PBEsol": {"a_b_c_A": [5.297, 5.036, 5.098]}, "LDA": {"a_b_c_A": [5.256, 4.993, 5.05]}, "gap_eV": {"r²SCAN+rVV10": 3.17, "r²SCAN": 3.19, "PBEsol": 2.68, "LDA": 2.58, "HSE06": 4.01}, "last_filled_and_first_empty_levels'_shifts_from_the_polar_phase_eV": {"HSE06": [-0.22, -0.24]}, "lowest_sites_found": [{"what": "S", "bonded_sites": ["Hf", "Hf", "Hf"]}, {"what": "S", "bonded_sites": ["Hf", "Hf", "Hf"]}, {"what": "S", "bonded_sites": ["Hf", "Hf", "Hf"]}, {"what": "S", "bonded_sites": ["Hf", "Hf", "Hf"]}]}, "tetragonal (P4₂/nmc)": {"search": "PET-MAD relaxed 651 starts, of which 164 kept this phase, and r²SCAN+rVV10 refined 18.", "r²SCAN+rVV10": {"a_b_c_A": [5.284, 5.145, 5.138], "volume_per_cation_site_A3": 34.92, "by_element": {"Hf": {"coordination": 6.2, "bond_A": 2.133, "bader_charge_e": 2.7}, "O": {"coordination": 3.3, "bond_A": 2.13, "bader_charge_e": -1.36}, "S": {"coordination": 4.1, "bond_A": 2.536, "bader_charge_e": -1.17}}, "rms_shift_from_the_pure_phase_A": 0.39, "share_of_Hf_and_Zr_with_eight_bonds_of_those_that_vacancies_allow": 0.25}, "r²SCAN": {"a_b_c_A": [5.308, 5.159, 5.151]}, "PBEsol": {"a_b_c_A": [5.274, 5.143, 5.135]}, "LDA": {"a_b_c_A": [5.213, 5.1, 5.092]}, "gap_eV": {"r²SCAN+rVV10": 3.55, "r²SCAN": 3.58, "PBEsol": 3.04, "LDA": 2.93, "HSE06": 4.46}, "last_filled_and_first_empty_levels'_shifts_from_the_polar_phase_eV": {"HSE06": [-0.55, -0.12]}, "lowest_sites_found": [{"what": "S", "bonded_sites": ["Hf", "Hf", "Hf", "Hf"]}, {"what": "S", "bonded_sites": ["Hf", "Hf", "Hf", "Hf"]}, {"what": "S", "bonded_sites": ["Hf", "Hf", "Hf", "Hf"]}, {"what": "S", "bonded_sites": ["Hf", "Hf", "Hf", "Hf"]}]}, "non-polar orthorhombic (Pbcn)": {"search": "PET-MAD relaxed 251 starts, of which 251 kept this phase, and r²SCAN+rVV10 refined 18.", "r²SCAN+rVV10": {"a_b_c_A": [5.698, 5.004, 5.245], "volume_per_cation_site_A3": 37.39, "by_element": {"Hf": {"coordination": 5.6, "bond_A": 2.092, "bader_charge_e": 2.71}, "O": {"coordination": 2.9, "bond_A": 2.088, "bader_charge_e": -1.36}, "S": {"coordination": 3.8, "bond_A": 2.544, "bader_charge_e": -1.19}}}, "r²SCAN": {"a_b_c_A": [5.739, 5.004, 5.265]}, "PBEsol": {"a_b_c_A": [5.696, 5.005, 5.24]}, "LDA": {"a_b_c_A": [5.609, 4.982, 5.187]}, "gap_eV": {"r²SCAN+rVV10": 3.86, "r²SCAN": 3.85, "PBEsol": 3.31, "LDA": 3.25, "HSE06": 4.73}, "last_filled_and_first_empty_levels'_shifts_from_the_polar_phase_eV": {"HSE06": [-0.47, 0.23]}, "lowest_sites_found": [{"what": "S", "bonded_sites": ["Hf", "Hf", "Hf"]}, {"what": "S", "bonded_sites": ["Hf", "Hf", "Hf"]}, {"what": "S", "bonded_sites": ["Hf", "Hf", "Hf"]}, {"what": "S", "bonded_sites": ["Hf", "Hf", "Hf"]}]}}, "r²SCAN+rVV10_structure_of_the_polar_phase": {"cell_A": [[10.572, 0.0, 0.0], [0.0, 10.202, 0.0], [0.0, 0.0, 10.128]], "fractional_positions": {"Hf": "0.0174 0.0094 0.0055; 0.0006 0.0177 0.5060; 0.9848 0.2412 0.2508; 0.9807 0.2481 0.7543; 0.0139 0.5114 0.0037; 0.0071 0.5084 0.5019; 0.9848 0.7455 0.2531; 0.9847 0.7465 0.7536; 0.2373 0.0116 0.2393; 0.2232 0.0350 0.7480; 0.2674 0.2407 0.0012; 0.2633 0.2454 0.4970; 0.2316 0.5061 0.2418; 0.2266 0.5000 0.7578; 0.2683 0.7456 0.9970; 0.2606 0.6900 0.5002; 0.5208 0.0024 0.9961; 0.5200 0.0408 0.4999; 0.4846 0.2410 0.2438; 0.4844 0.2455 0.7561; 0.5194 0.5038 0.0031; 0.5219 0.5030 0.4903; 0.4843 0.7383 0.2313; 0.4880 0.6946 0.7461; 0.7337 0.0087 0.2509; 0.7479 0.0170 0.7607; 0.7659 0.2435 0.0058; 0.7673 0.2460 0.4985; 0.7373 0.5123 0.2494; 0.7397 0.5081 0.7532; 0.7691 0.7445 0.0035; 0.7632 0.7481 0.5003", "O": "0.1311 0.1503 0.1246; 0.1181 0.1479 0.3744; 0.1212 0.1607 0.6235; 0.1164 0.1509 0.8764; 0.0644 0.4115 0.1835; 0.1854 0.4175 0.4381; 0.0602 0.4122 0.6865; 0.1830 0.4099 0.9394; 0.1324 0.6485 0.1248; 0.1131 0.6374 0.3718; 0.1206 0.6322 0.6248; 0.1114 0.6382 0.8782; 0.0627 0.9172 0.1927; 0.0466 0.9311 0.7021; 0.1881 0.9258 0.9622; 0.3844 0.1028 0.1202; 0.3728 0.1105 0.3677; 0.3777 0.1183 0.6213; 0.3639 0.1082 0.8740; 0.3154 0.3355 0.1844; 0.4370 0.3342 0.4358; 0.3085 0.3324 0.6951; 0.4383 0.3332 0.9412; 0.3774 0.5983 0.1199; 0.3727 0.5880 0.3644; 0.3754 0.5720 0.6206; 0.3762 0.5849 0.8751; 0.3118 0.8342 0.1965; 0.4472 0.8191 0.9826; 0.6311 0.1437 0.1249; 0.6236 0.1575 0.3708; 0.6338 0.1538 0.6258; 0.6253 0.1543 0.8773; 0.5672 0.4123 0.1855; 0.6879 0.4129 0.4318; 0.5649 0.4136 0.6883; 0.6871 0.4122 0.9353; 0.6350 0.6425 0.1208; 0.6227 0.6405 0.3650; 0.6376 0.6335 0.6216; 0.6229 0.6420 0.8762; 0.5681 0.9140 0.1918; 0.6926 0.9274 0.4398; 0.6998 0.9212 0.9518; 0.8828 0.1065 0.1295; 0.8676 0.1098 0.3768; 0.8765 0.1148 0.6302; 0.8727 0.1116 0.8828; 0.8166 0.3401 0.1846; 0.9351 0.3387 0.4322; 0.8168 0.3446 0.6786; 0.9313 0.3453 0.9321; 0.8839 0.6086 0.1279; 0.8667 0.6090 0.3778; 0.8808 0.6120 0.6270; 0.8672 0.6107 0.8767; 0.8164 0.8377 0.1891; 0.9337 0.8412 0.4378; 0.8107 0.8422 0.6859; 0.9386 0.8388 0.9381", "S": "0.2055 0.9185 0.4691; 0.4614 0.8126 0.4726; 0.2819 0.8049 0.7376; 0.5374 0.9268 0.7310"}}, "notes_on_the_results": {"doubts": ["The cell that is listed as tetragonal is so only on average. It has distorted with the cell's own period, and only 25% of the Hf and Zr that could have eight bonds keep them. An undistorted tetragonal phase would lie higher."]}, "run_times": ["one phase's search with PET-MAD, and its r²SCAN+rVV10 relaxations in our DFT code, 10 runs (96 atoms): 1,018 to 6,883 s each on 8 vCPUs (AMD EPYC 9755, Intel Xeon).", "tighter r²SCAN+rVV10 relaxations of the phases in our DFT code, 5 runs (96 atoms): 72 to 98 s each on 8 vCPUs (AMD EPYC 9755).", "r²SCAN+rVV10 single points in our DFT code, with a search for lower electronic states and Bader charges (96 atoms): 2,530 s on 8 vCPUs (AMD EPYC 9755).", "the phases, bands and saddle relaxed again in r²SCAN, in our DFT code, with steps from PET-MAD (96 atoms): 3,014 s on 8 vCPUs (AMD EPYC 9755).", "tighter r²SCAN relaxations of the phases in our DFT code (96 atoms): 342 s on 8 vCPUs (AMD EPYC 9755).", "r²SCAN single points in our DFT code, with a search for lower electronic states (96 atoms): 967 s on 8 vCPUs (AMD EPYC 9755).", "the phases, bands and saddle relaxed again in PBEsol, in our DFT code, with steps from PET-MAD (96 atoms): 2,271 s on 8 vCPUs (AMD EPYC 9755).", "tighter PBEsol relaxations of the phases in our DFT code (96 atoms): 302 s on 8 vCPUs (AMD EPYC 9755).", "PBEsol single points in our DFT code, with a search for lower electronic states (96 atoms): 220 s on 8 vCPUs (AMD EPYC 9755).", "the phases, bands and saddle relaxed again in LDA, in our DFT code, with steps from PET-MAD (96 atoms): 3,415 s on 8 vCPUs (AMD EPYC 9755).", "tighter LDA relaxations of the phases in our DFT code (96 atoms): 238 s on 8 vCPUs (AMD EPYC 9755).", "LDA single points in our DFT code, with a search for lower electronic states (96 atoms): 303 s on 8 vCPUs (AMD EPYC 9755).", "HSE06 single points in our DFT code, with a search for lower electronic states, 3 runs (96 atoms): 25 to 97 s each on one H100."]}